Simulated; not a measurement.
{"formula": "PbS", "space_group": "Fm-3m", "property": "a dopant's or impurity's charge states, levels and formation energy", "of": {"defect": "H on S's site"}, "series": ["Guests on S's site in PbS (Fm-3m)", "H on S's site in different crystals"], "results": {"r²SCAN+rVV10": {"method": {"name": "r²SCAN+rVV10 supercell at one k-point, searched from several starting structures in PBEsol, corrected for its size, and set against HSE06's band edges, with the energies of the states that are stable or nearly so from a larger supercell of 128 atoms at four k-points", "program": "VASP 6.6.1 for the supercells and the alignment of the band edges, and our DFT code for the host's permittivities, gap in HSE06 and competing phases, with our own scripts for the search, the relaxations and the size correction", "known_error": "As it's run here, 16 levels of single donors were 0.12 eV from measured ones on average, or 39% of their mean depth. It gave no value for 4 more, which may be the harder ones. For impurities of all sorts it missed our pass mark in Ge, since it lacked over a fifth of the levels and it often mistook the change from one guest to another: 29 levels were 24% of the gap off on average, and mostly too high. The tests of the method as it's run here weren't blind: the calculation, and our rules for which values count, were refined after results on those cases had been seen, though nothing was fitted to them. With earlier builds and no larger supercell, a blind test missed our pass mark on 20 donors, whose depths were 0.15 eV from measured ones on average (75% of the mean depth). Formation energies were checked only for 8 interstitial 3d metals in Si, and were 0.43 eV (16%) from measured ones on average, and mostly too low.", "formation_energies": "They are VASP's, all raised by 0.04 eV, which is our DFT code's difference from it on single points at a charge of +1, each with its own elements. That is because VASP's PAW files here are lighter."}, "values": {"host_band_gap_in_HSE06_eV": 0.8, "stable_charges": [1, 0], "further_charges_may_be_stable": true, "transition_levels": [{"charges": "+1/0", "rests_on": "a hydrogen-like model with r²SCAN's band mass", "above_valence_band_eV": 0.8, "below_conduction_band_eV": 0.0, "kind": "shallow donor"}], "formation_energy_with_fermi_level_at_valence_band_top_eV": {"+1": 1.31, "0": 2.11}, "formation_energy_with_fermi_level_in_mid_gap_eV": 1.71, "growth_for_these_energies": {"favours_the_defect": "most", "chemical_potentials_from_elements_at_0_K_eV": {"H": -0.71, "S": -1.34}, "in_equilibrium_with": ["H₂ gas at 1000 K and 1 bar", "elemental Pb"]}}, "bader_charges": {"method": "Bader's partition of r²SCAN+rVV10's density in our DFT code, on VASP's structures and spins, in units of e. They are usually much smaller than formal charges.", "by_the_cell's_charge": {"+1": {"guest": -0.45, "atom_that_it_replaces": -1.06, "nearest_neighbours": [{"element": "Pb", "count": 2, "mean_charge": 1.01, "in_the_perfect_crystal": 1.06}]}}}, "second_code": {"method": "Our DFT code repeated the stable states in r²SCAN+rVV10 as single points on VASP's structures and spins, with its own PAW files and its own energies of the elements. It then searched each for a lower electronic state, with the spin free and the atoms held. The structures, the band edges, any change in a larger supercell and any hydrogen-like estimate are taken from the first calculation, so those aren't checked.", "formation_energy_from_the_elements_in_mid_gap": {"VASP_eV": 2.29, "dft_eV": 2.33, "difference_as_percent": 1.7}, "search_by_charge": {"+1": "It found no state more than 0.05 eV lower."}}}, "HSE06": {"method": {"name": "HSE06 supercell at one k-point, with the atoms relaxed from where r²SCAN+rVV10 left them after a search in PBEsol, and corrected for its size, with r²SCAN+rVV10's changes of energy in a larger supercell of 128 atoms at four k-points", "program": "Our DFT code, after the semilocal runs in VASP 6.6.1, with our own scripts for the search, the relaxations and the size correction", "known_error": "As it's run here, 19 levels of single donors were 0.10 eV from measured ones on average, or 32% of their mean depth. It gave no value for 1 more, which may be the harder ones. For impurities of all sorts it missed our pass mark in Ge, since it lacked over a fifth of the levels and it often mistook the change from one guest to another: 30 levels were 24% of the gap off on average, and mostly too high. The tests of the method as it's run here weren't blind: the calculation, and our rules for which values count, were refined after results on those cases had been seen, though nothing was fitted to them. With an earlier build of VASP, no larger supercell and the atoms held, a blind test missed our pass mark on 20 donors, whose depths were 0.13 eV from measured ones on average (59% of the mean depth)."}, "values": {"host_band_gap_eV": 0.8, "stable_charges": [1, 0], "further_charges_may_be_stable": true, "transition_levels": [{"charges": "+1/0", "rests_on": "a hydrogen-like model with r²SCAN's band mass", "above_valence_band_eV": 0.8, "below_conduction_band_eV": 0.0, "kind": "shallow donor"}]}}, "DD-RSH-CAM": {"method": {"name": "DD-RSH-CAM supercell at one k-point, with the atoms relaxed from where r²SCAN+rVV10 left them after a search in PBEsol, and corrected for its size, with r²SCAN+rVV10's changes of energy in a larger supercell of 128 atoms at four k-points", "program": "Our DFT code, after the semilocal runs in VASP 6.6.1, with our own scripts for the search, the relaxations and the size correction", "known_error": "As it's run here, 20 levels of single donors were 0.15 eV from measured ones on average, or 50% of their mean depth, and mostly too deep. For impurities of all sorts it missed our pass mark in Ge, since it lacked over a fifth of the levels and it often mistook the change from one guest to another: 30 levels were 23% of the gap off on average, and mostly too high. The tests of the method as it's run here weren't blind: the calculation, and our rules for which values count, were refined after results on those cases had been seen, though nothing was fitted to them. With an earlier build of VASP, no larger supercell and the atoms held, a blind test missed our pass mark on 17 donors, whose depths were 0.19 eV from measured ones on average (79% of the mean depth)."}, "values": {"host_band_gap_eV": 0.59, "stable_charges": [1, 0], "further_charges_may_be_stable": true, "transition_levels": [{"charges": "+1/0", "rests_on": "a hydrogen-like model with r²SCAN's band mass", "above_valence_band_eV": 0.59, "below_conduction_band_eV": 0.0, "kind": "shallow donor"}]}}}, "agreement": "The functionals r²SCAN+rVV10, HSE06 and DD-RSH-CAM agree that this defect can turn positive (a donor level), and that it is stable at a charge of +1 and 0. A level counts here however deep it is, and needn't dope the crystal. Further charges may be stable in each. The one level that can be compared is (+1/0): r²SCAN+rVV10, HSE06 and DD-RSH-CAM make it shallow by the same hydrogen-like model, and differ by under 1% of the gap. These results aren't independent: the hybrids start from r²SCAN+rVV10's structures and spins, or from each other's, and try no other charge, and r²SCAN+rVV10 takes HSE06's band edges.", "formation_energy_from_the_elements_in_mid_gap": {"about": "The guest comes from its element at 0 K, and any atom that it replaces returns to its own, so no compound limits their chemical potentials. The Fermi level is in the middle of HSE06's gap, and each method has its own lowest charge there. The elements have r²SCAN's structures and magnetic orders in each method, but for weak moments and moves worth under 0.05 eV, and any change that r²SCAN found in a larger supercell is added in each. Unless it's noted otherwise, the r²SCAN and rev-vdW-DF2 values are VASP's, shifted by our DFT code's difference from it on single points in r²SCAN. The HSE06 value comes from the same code and supercells as its levels, with no dispersion forces. The rev-vdW-DF2 value comes from single points in VASP on r²SCAN's structures and spins, at each charge within 0.5 eV of the lowest in r²SCAN. HSE06's and rev-vdW-DF2's formation energies haven't been checked against measurements.", "r²SCAN+rVV10": {"program": "VASP, shifted towards our DFT code", "charge": 1, "energy_eV": 2.33}, "HSE06": {"program": "our DFT code", "charge": 1, "energy_eV": 2.04, "by_charge_with_fermi_level_at_valence_band_top_eV": {"+1": 1.64}}, "rev-vdW-DF2": {"program": "VASP, shifted towards our DFT code", "charge": 1, "energy_eV": 2.32}, "agreement": {"on_the_sign": "they agree", "spread_eV": 0.29, "spread_as_percent_of_the_mean_size": 13}}, "explaining_quantities": {"about": "These are for the first supercell, and the charges that came out stable, except those whose energy is only an estimate. Each functional relaxes from the last one's structure, and stops once it's predicted to gain under 8 meV more (16 in r²SCAN, after its first step), so distances may be a few hundredths of an Å off its own minimum, or still the last one's. One k-point can split bonds that should be equal, by as much as 6% for a soft centre in a narrow gap, and so a splitting of that size doesn't show a real distortion. A guest's move off its site may be false too. Orbitals are Kohn–Sham ones at the supercell's one k-point, which misses the band edges, and count from that functional's own valence-band top with no correction for the cell's charge, so they aren't transition levels. The nearest atoms needn't all be bonded.", "host_band_edges_on_r²SCAN+rVV10's_structure_with_the_mean_potentials_aligned": {"r²SCAN+rVV10": {"valence_band_top_eV": 0.0, "conduction_band_bottom_eV": 0.6}, "HSE06": {"valence_band_top_eV": -0.15, "conduction_band_bottom_eV": 0.66}}, "host_static_permittivity_in_r²SCAN_principal_values": [217.1, 217.1, 217.1], "r²SCAN+rVV10": {"moments_and_shares": "within VASP's atomic spheres", "nearest_atoms_of_the_replaced_atom_Å": {"Pb": [2.97, 2.97, 2.97, 2.97, 2.97, 2.97]}, "by_charge": {"+1": {"nearest_atoms_Å": {"Pb": [2.25, 2.26, 3.14, 3.21, 3.72], "S": [3.28]}, "guest_off_its_site_Å": 0.93, "largest_move_of_a_host_atom_Å": 0.19, "the_cell's_moment_μB": 0, "highest_filled_orbital": {"eV": -0.41, "percent_on_the_guest": 0}, "lowest_empty_orbital": {"eV": 0.92, "percent_on_the_guest": 0}}}}, "HSE06": {"moments_and_shares": "Hirshfeld's and Voronoi's, in our DFT code", "nearest_atoms_of_the_replaced_atom_Å": {"Pb": [2.97, 2.97, 2.97, 2.97, 2.97, 2.97]}, "by_charge": {"+1": {"nearest_atoms_Å": {"Pb": [2.26, 2.27, 3.21, 3.23], "S": [3.22, 3.76]}, "guest_off_its_site_Å": 0.96, "largest_move_of_a_host_atom_Å": 0.19, "the_cell's_moment_μB": 0, "highest_filled_orbital": {"eV": -0.46, "percent_on_the_guest": 0}, "lowest_empty_orbital": {"eV": 1.18, "percent_on_the_guest": 1}}}}, "DD-RSH-CAM": {"moments_and_shares": "Hirshfeld's and Voronoi's, in our DFT code", "nearest_atoms_of_the_replaced_atom_Å": {"Pb": [2.97, 2.97, 2.97, 2.97, 2.97, 2.97]}, "by_charge": {"+1": {"nearest_atoms_Å": {"Pb": [2.26, 2.27, 3.18, 3.22, 3.75], "S": [3.26]}, "guest_off_its_site_Å": 0.93, "largest_move_of_a_host_atom_Å": 0.19, "the_cell's_moment_μB": 0, "highest_filled_orbital": {"eV": -0.5, "percent_on_the_guest": 0}, "lowest_empty_orbital": {"eV": 0.97, "percent_on_the_guest": 1}}}}}, "structure": {"host": {"relaxed_in": "r²SCAN+rVV10", "relaxed_by": "our DFT code", "cell": {"a": 5.942}, "sites": [["Pb", "4a", 0, 0, 0], ["S", "4b", 0.5, 0.5, 0.5]], "starting_structure": "a measured one from the Crystallography Open Database"}, "defect_in_r²SCAN+rVV10": {"supercell_vectors_Å": [[8.913, 0.0, -8.913], [0.0, 8.913, -8.913], [8.913, 8.913, 0.0]], "the_16_nearest_atoms_from_the_guest_by_charge_Å": {"+1": [["Pb", -0.51, 0.03, 2.19], ["Pb", 2.2, 0.03, -0.52], ["Pb", -0.62, -3.01, -0.63], ["Pb", -0.62, 3.08, -0.63], ["S", 2.32, 0.02, 2.32], ["Pb", -3.66, 0.03, -0.65], ["Pb", -0.65, 0.03, -3.67], ["S", -0.67, -2.95, 2.24], ["S", 2.24, -2.95, -0.67], ["S", -0.67, 3.0, 2.24], ["S", 2.24, 3.0, -0.67], ["S", -3.64, 0.02, 2.24], ["S", 2.24, 0.02, -3.64], ["Pb", 2.38, -2.98, 2.38], ["Pb", 2.38, 3.05, 2.38], ["S", -0.71, -2.97, -3.68]]}}}, "notes": {"on all the methods": ["Charges from +1 to −1 were calculated, in a supercell of 54 atoms whose images lie 12.6 Å apart. There, at one mean-value k-point, away from Γ, VASP relaxed 23 defect structures with PBEsol, and then, with r²SCAN+rVV10, the best at each charge that the defect held. A relaxation stops, often at its first step in the second functional, once it is predicted to gain under 4 meV more in the first or 8 meV in the second (16 after its first step), and that gain is counted. One that runs out of steps may have up to 50 meV left. The size correction (after Kumagai and Oba) uses a static permittivity of over 200. Of the structures in PBEsol, 12 began from random distortions, at a charge of +1. Where PBEsol left other forms near the best there, the lowest few were relaxed in r²SCAN+rVV10 too. That stage found no clearly lower state that is counted. Since the first supercell's size can decide between close structures, one more of them, at a charge of +1, was relaxed in r²SCAN+rVV10 in a larger one too. No clearly lower state came of that.", "At a charge of −1 the extra electrons spread widely from each of the search's usual starting structures that settled in PBEsol, whose conduction band lies too low. So three distorted starting structures were relaxed again at a k-point where that band lies 1.00 eV higher. None gave a settled structure with those electrons localised in the gap. A DX centre isn't ruled out.", "Only the nearest neighbours are listed, so longer bonds may be left out.", "Every value leaves out spin–orbit coupling, which in r²SCAN+rVV10 narrows the host's gap by 0.48 eV (82%).", "The host was relaxed with its symmetry kept. On a coarser k-mesh that both codes took, VASP's gap with the supercell's PAW files differs from our DFT code's in HSE06 by +0.011 eV (+1.4%), and in DD-RSH-CAM by +0.051 eV (+8.7%). The conduction-band bottom is set by our DFT code's gap, so depths below it from VASP's cells would change by as much against VASP's own.", "DD-RSH-CAM's share of exact exchange comes from the electronic permittivity in r²SCAN, and wasn't made self-consistent. Fitted to the screening in the random-phase approximation on r²SCAN's bands, its inverse range is 1.22 Å⁻¹.", "Spin–orbit coupling closes the host's gap in r²SCAN, or nearly does, and may invert its bands, so that gap's change may understate how far the edges move.", "The search can still miss a lower structure. In 91 settled defects of a random sample, twelve further random starting structures at each charge that they held lowered the least energy at some Fermi level by over 0.1 eV in 11, in r²SCAN's first supercell. The median of those falls was 0.4 eV (17% of the gap), and the largest 1.9 eV. Counting unstable charges too, 27 of 424 states fell by over 0.1 eV. This record's values include no such further random structures.", "To scale any error here, 0.1 eV is 12% of this crystal's gap in HSE06. The tests and other runs of ours that the methods' notes cite mostly used earlier builds of the programs."], "on r²SCAN+rVV10": ["Aligned by the mean electrostatic potential, HSE06's valence-band top lies 0.15 eV below r²SCAN+rVV10's, and its conduction-band bottom 0.06 eV above r²SCAN+rVV10's, whose gap is 0.60 eV with the supercell's settings. Unless it is said below, a deep level stays put while those edges move, so its depth changes by that edge's shift.", "With r²SCAN+rVV10, VASP also relaxed the states that are stable or nearly so in a larger supercell, of 128 atoms whose images lie 16.8 Å apart, and corrected them likewise. That changed their energies by +0.15 eV at +1. In that cell they and the perfect crystal were last relaxed with four k-points in place of one, which by itself changed their energies by up to 0.02 eV. The results include those changes, while the structures are the first cell's. Any other charge takes the change of the nearest one that was repeated. Counting from the valence-band top, the first cell alone gave (+1/0) shallow, under 0.01 eV from the conduction-band bottom by a hydrogen-like model. A still larger cell might move the formation energy by up to as much again, either way.", "The level (+1/0) is shallow: no deeper state of its electron was found by a search that began in PBEsol, and a hydrogen-like model with a calculated band mass of 0.19 free-electron masses binds it by under 0.01 eV.", "At a charge of +1, it has 3 Pb at 2.25 to 3.14 Å, where S had 6 Pb at 2.97 Å (of which 3 Pb are now 3.21 to 3.72 Å away), and lies 0.9 Å off the site.", "H₂ is taken as no richer than at 1000 K and 1 bar, and all else is at 0 K. ", "The chemical potentials rest on energies at 0 K in r²SCAN+rVV10, by our DFT code, of the elements, the host and any competing phases, each relaxed within its symmetry and searched for lower magnetic states in small cells. Those phases were picked from lists of known and predicted crystals by earlier calculations and learned potentials' estimates, so one may have been missed. Unmeasured cells that seem to be only the host with a little of the guest weren't counted."], "on HSE06": ["Our DFT code then relaxed the perfect cell and two of the defect's structures in HSE06, on the same lattice but without dispersion forces. The perfect cell's atoms hardly moved. The valence-band top is the perfect cell's highest level, moved by HSE06's step from its k-point to the true top, and the gap of 0.8 eV is HSE06's by our DFT code.", "At each structure's end our DFT code searched for a lower electronic state, with the net spin free. The atoms were held in that search, so it can miss a state that is lower only once they have moved. For the states that count it found none more than 0.03 eV lower.", "With r²SCAN+rVV10, VASP also relaxed the states that are stable or nearly so in a larger supercell, of 128 atoms whose images lie 16.8 Å apart, and corrected them likewise. That changed their energies by +0.15 eV at +1. In that cell they and the perfect crystal were last relaxed with four k-points in place of one, which by itself changed their energies by up to 0.02 eV. HSE06 wasn't run in that cell, and its energies at those charges are given the same changes. Any other charge takes the change of the nearest one that was repeated.", "As the Fermi level rises through the gap, the defect's charge goes from +1 to 0. (+1/0) is shallow: no deeper state of its electron was found, and a hydrogen-like model with a calculated band mass of 0.19 free-electron masses binds it by under 0.01 eV. No negative state was found to be stable in the gap.", "Counting from the valence-band top, the study from r²SCAN+rVV10's energies, in the same gap, has (+1/0) shallow, under 0.01 eV from the conduction-band bottom by a hydrogen-like model.", "At a charge of +1, it has 2 Pb at 2.27 Å, where S had 6 Pb at 2.97 Å (of which 4 Pb are now 3.21 to 3.77 Å away), and lies 1.0 Å off the site.", "In HSE06 some of the charge is in a band at a charge of 0, so that state is left out.", "The defect's own relaxation in HSE06 gained 0.04 eV at +1.", "These further numbers aren't settled. A state at a charge of 0 isn't counted, since some of the charge is in a band. If it is counted, then by HSE06's own states, at +1 and 0, (+1/0) lies 0.24 eV inside the conduction band. The energy of so spread an electron depends on the cell. At its one k-point, the perfect crystal's lowest empty level lies 0.35 eV above the conduction-band bottom, and the electron gains up to 0.09 eV by exchange with itself.", "A shallow level's depth isn't the hybrid's own, since the model takes the mass and permittivity that the study in r²SCAN used."], "on DD-RSH-CAM": ["Our DFT code then relaxed the perfect cell and two of the defect's structures in DD-RSH-CAM, on the same lattice but without dispersion forces. The perfect cell's atoms hardly moved. The valence-band top is the perfect cell's highest level, moved by DD-RSH-CAM's step from its k-point to the true top, and the gap of 0.6 eV is DD-RSH-CAM's by our DFT code. DD-RSH-CAM's share of exact exchange falls from 100% at short range to 7% at long range, which is the inverse of the crystal's electronic permittivity, and is half way between at 0.4 Å.", "At each structure's end our DFT code searched for a lower electronic state, with the net spin free. The atoms were held in that search, so it can miss a state that is lower only once they have moved. For the states that count it found none more than 0.03 eV lower.", "With r²SCAN+rVV10, VASP also relaxed the states that are stable or nearly so in a larger supercell, of 128 atoms whose images lie 16.8 Å apart, and corrected them likewise. That changed their energies by +0.15 eV at +1. In that cell they and the perfect crystal were last relaxed with four k-points in place of one, which by itself changed their energies by up to 0.02 eV. DD-RSH-CAM wasn't run in that cell, and its energies at those charges are given the same changes. Any other charge takes the change of the nearest one that was repeated.", "As the Fermi level rises through the gap, the defect's charge goes from +1 to 0. (+1/0) is shallow: no deeper state of its electron was found, and a hydrogen-like model with a calculated band mass of 0.19 free-electron masses binds it by under 0.01 eV. No negative state was found to be stable in the gap.", "Counting from the valence-band top, the study from r²SCAN+rVV10's energies, in HSE06's gap of 0.8 eV, has (+1/0) shallow, under 0.01 eV from the conduction-band bottom by a hydrogen-like model.", "At a charge of +1, it has 2 Pb at 2.27 Å, where S had 6 Pb at 2.97 Å (of which 4 Pb are now 3.18 to 3.75 Å away), and lies 0.9 Å off the site.", "In DD-RSH-CAM some of the charge is in a band at a charge of 0, so that state is left out.", "The defect's own relaxation in DD-RSH-CAM gained 0.03 eV at +1.", "These further numbers aren't settled. A state at a charge of 0 isn't counted, since some of the charge is in a band. If it is counted, then by DD-RSH-CAM's own states, at +1 and 0, (+1/0) lies 0.23 eV inside the conduction band. The energy of so spread an electron depends on the cell. At its one k-point, the perfect crystal's lowest empty level lies 0.37 eV above the conduction-band bottom, and the electron gains up to 0.12 eV by exchange with itself.", "A shallow level's depth isn't the hybrid's own, since the model takes the mass and permittivity that the study in r²SCAN used."]}, "run_times": ["HSE06 single point, with a search for lower states, in our DFT code (54 atoms): 412 s on 8 vCPUs (Intel Xeon).", "HSE06 relaxation, with a search for lower states, in our DFT code, 3 runs (54 atoms): 560 to 813 s each on 8 vCPUs (Intel Xeon).", "HSE06 band edges of the host in our DFT code (2 atoms): 18 s on 16 vCPUs (Intel Xeon).", "DD-RSH-CAM single point, with a search for lower states, in our DFT code (54 atoms): 1,381 s on 8 vCPUs (Intel Xeon).", "DD-RSH-CAM relaxation, with a search for lower states, in our DFT code, 3 runs (54 atoms): 484 to 1,002 s each on 8 vCPUs (AMD EPYC, Intel Xeon).", "DD-RSH-CAM band edges of the host in our DFT code (2 atoms): 25 s on 16 vCPUs (Intel Xeon).", "HSE06 single point of a reference in our DFT code, 2 runs (2 to 32 atoms): 5 to 83 s each on 8 vCPUs (AMD EPYC).", "r²SCAN+rVV10 single point, with a search for lower states, in our DFT code, 2 runs (54 atoms): 62 to 73 s each on 8 vCPUs (AMD EPYC, Intel Xeon).", "r²SCAN+rVV10 single point of a reference in our DFT code, 2 runs (2 to 32 atoms): 4 to 7 s each on 8 vCPUs (AMD EPYC)."]}